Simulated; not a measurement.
{"formula": "PtGa8O8", "space_group": "Fm-3m", "property": "refractive index and optical absorption", "method": {"name": "r²SCAN by independent particles, moved to HSE06's gap, without excitons, local fields, phonons or spin–orbit coupling", "program": "dft", "known_error": "In our tests on 54 crystals with direct gaps over 1.2 eV, it missed the refractive index measured below the gap by 3% on average, while Abbe numbers were about a quarter too high, and absorption near the edge was often only half the measured."}, "notes": ["If this gap lies between the filled and the empty d levels of Pt, excitations within that shell can absorb light far below it.", "The onsets share the error of HSE06's gap. We have no test on such crystals, and in our tests on nine compounds of Pd, Pt or Ir without moments, none an oxide, fluoride or chloride, HSE06 missed the measured gap by 0.3 eV on average, either way.", "The remaining notes are on the crystal's structure and ground state.", "In our tests on compounds of Rh, Ir, Pd, Pt or Au with oxygen or a halogen, the gap in r²SCAN was typically 30 to 50% narrower than HSE06's, which may itself be too wide.", "With spin–orbit coupling a gap in r²SCAN is usually too narrow, so it needn't be nearer the real one than the gap without."], "caution": "Some of these results are doubtful; see the notes after them.", "structure": {"cell": {"a": 9.405}, "sites": [["Pt", "4a", 0, 0, 0], ["Ga", "8c", 0.25, 0.25, 0.25], ["Ga", "24e", 0.2573, 0, 0], ["O", "32f", 0.364, 0.364, 0.364]], "relaxed_in": "r²SCAN", "starting_structure": "a guess, made by putting other elements into another crystal's structure, and relaxing or resizing it with learned potentials"}, "values": {"refractive_index_at_long_wavelengths": 2.31, "electronic_permittivity": 5.34, "refractive_index_at_589_nm": 2.43, "abbe_number": 13, "onset_of_direct_absorption_at_1_per_μm_eV": 2.91, "onset_above_band_gap_eV": 0.02, "onset_of_direct_absorption_at_10_per_μm_eV": 3.69, "direct_absorption_at_589_nm_per_μm": 0, "efficiency_of_an_ideal_solar_cell_0.5_μm_thick_by_direct_absorption_percent": 5.5}, "ground_state": {"method": "r²SCAN", "program": "dft", "energy_above_hull_meV_per_atom": 1, "magnetic_order": "none"}, "notes_on_the_results": {"notes": ["Every transition is moved up by 0.69 eV, which makes the least direct gap 2.89 eV, as in HSE06. That is also its band gap.", "The transition across r²SCAN's least direct gap, at Γ, is allowed: its Kane energy 2|p|²/m is 6.65 eV, as a mean over polarisations. That is summed over the 3 transitions within about 0.03 eV of the lowest.", "Up to 10 eV, the mean ε₂, smoothed by 0.1 eV, has peaks of 6.8 at 4.6 eV, 7.9 at 5.3 eV, 5.8 at 7.6 eV and 6.6 at 8.2 eV.", "Sunlight (AM1.5G) offers 2.5 mA/cm² above the band gap of 2.89 eV, of which a film 500 nm thick on a mirror, with no reflection at its front, absorbs 2.3. With only the radiative loss of a perfect absorber with that gap, a film's efficiency would be 5.5%.", "Spin–orbit coupling, which is left out, narrows the least direct gap by 0.14 eV, and may move the onsets by as much."]}, "run_times": {"this_property": ["HSE06 single point (17 atoms, 4×4×4 k-mesh): 16 s on 16 vCPUs (AMD EPYC).", "r²SCAN single point with independent-particle optics (17 atoms, 5×5×5 k-mesh, 138 bands, k·p interpolation between the k-points): 34 s on 4 vCPUs (AMD EPYC).", "r²SCAN single point with independent-particle optics (17 atoms, 5×5×5 k-mesh, 1 k-point for the optics, 29 empty bands): 11 s on 4 vCPUs (AMD EPYC).", "Together these used 7.3 vCPU-minutes."]}}